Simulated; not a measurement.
{"molecule": "PO2I", "what": "The cross section and rate for the ionisation of iododioxophosphorus by electrons, with its polarisability, in the gas", "formula": "IO2P", "about": "Each species is calculated as one molecule in vacuum, in its lowest form found. Molecules are chosen to fill series, and some have never been made.", "series": ["The ions of MO2I, in the gas", "The ions of PO2X, in the gas", "The ions of POₙI, in the gas"], "method": {"structure": "The lowest form found of the neutral, a singlet, from starts that the learned potential OrbMol-v2 proposed. It was relaxed in ωB97X-D3(BJ), in PySCF.", "cross_section": "The binary-encounter-Bethe (BEB) model of Kim and Rudd (Phys. Rev. A 50, 3954), a formula with no fitted constant, on the binding and kinetic energies of Hartree–Fock orbitals from PySCF 2.15.1. Those are in def2-TZVP. The level with the largest share (92%) of the orbital that ωB97X-D3(BJ)'s ion lacks is moved to ωB97M-V's vertical ionisation energy, as is any that lies above that, and the others keep Hartree–Fock's energies, which are often too deep. The rates depend strongly on those levels, so they're rougher than the peak. It's the total over all the ions that a collision gives, but leaves out excitation followed by autoionisation. Orbitals of like energies are listed together. Atoms beyond Ne have that basis uncontracted, and SBKJC core potentials, after Huo and Kim (Chem. Phys. Lett. 319, 576). Ionisation from those cores is left out.", "on_G₀W₀'s_levels": "The same sum, on ωB97X-D3(BJ)'s orbitals in that basis, with their binding energies from PySCF's G₀W₀ (density-fitted, by analytic continuation), and with no level moved. Each estimates a band of the photoelectron spectrum, without spin–orbit coupling, though beyond about 20 eV a real band often breaks up into satellites. Levels that DFT puts deeper than 40 eV only keep DFT's energies, and are marked so. A level's make-up is Löwdin's, in the free atoms' orbitals.", "dipole_and_polarisability": "ωB97M-V without its VV10 term, in PySCF, with all electrons in x2c-TZVPPall and diffuse functions. The polarisability is the electronic part alone, from the dipole in small static fields."}, "checks_against_measurements": ["On 13 measured peak cross sections of main-group molecules (etchants, CO2 and halides of Si, Ga, Ge and Sn), BEB on Hartree–Fock's levels is off by a mean of 1.54 Å² (20.6%), and it misses the limits that were set beforehand (20% in values, 50% in their differences, and 85% of those with the right sign). Its mean signed error is -9.8%, and its largest is 3.71 Å². Its differences between related molecules are 38% off, and 10 of the 11 that are clearly not zero have the right sign. On those 13, BEB on G₀W₀'s levels is off by 22.7%, and misses the limits too. On 7 more (alcohols, oxides of nitrogen and C2H2), which are too few to judge, the two are off by 12.5% and 20.6%, or 16.1% and 19.5% with a rough value for SiMe4.", "The rates, and the cross sections away from the peak, aren't checked.", "On 240 measured photoelectron bands up to 20 eV, of 50 small closed-shell molecules with no metal (matched in order), G₀W₀ is off by a mean of 0.24 eV (1.6%) and at most 1.0 eV, which passes the limit of 3% that was set beforehand. On 58 measured first bands of closed shells, many with heavy atoms, G₀W₀ is off by a mean of 0.15 eV (1.3%) and at most 0.5 eV, which passes the limit of 3% that was set beforehand. Radicals' aren't checked.", "On 16 measured polarisabilities (of hydrides, halides, three metallocenes and OsO4), ωB97M-V is off by a mean of 0.31 Å³ (3.6%), which passes the limit of 6% that was set beforehand, as do its trends. It had no case like this one, so this counts as unchecked."], "vertical_ionisation_energy_eV": {"ωB97M-V": 10.92, "PBE0-D3(BJ)": 10.79, "r²SCAN-D4": 10.6, "B2GP-PLYP-D3(BJ)": 10.85, "CCSD(T)": 10.88}, "Hartree–Fock_orbitals_[binding_eV,kinetic_eV,electrons]": [[11.5, 18.6, 2, "moved to the ionisation energy"], [11.9, 15.8, 2], [13.5, 42.1, 2], [14.1, 57.1, 2], [14.6, 57.3, 2], [16.5, 41.1, 2], [17.2, 60.2, 2], [17.3, 39.9, 2], [20.3, 46.5, 2], [26.6, 12.7, 2], [36.7, 74.2, 2], [38.3, 63.1, 2], [560.3, 794.5, 4]], "BEB_cross_section_Å²": {"12 eV": 0.169, "15 eV": 1.09, "20 eV": 3.04, "30 eV": 5.99, "50 eV": 8.46, "70 eV": 9.06, "100 eV": 8.9, "200 eV": 7.17, "500 eV": 4.27, "1000 eV": 2.6}, "its_peak": {"eV": 77, "Å²": 9.09}, "BEB_rate_coefficient_for_Maxwellian_electrons_m³_per_s": {"kT = 2 eV": {"value": 1.5e-16, "with_the_methods'_highest_and_lowest_ionisation_energies": [1.5e-16, 1.7e-16]}, "kT = 3 eV": {"value": 1.5e-15, "with_the_methods'_highest_and_lowest_ionisation_energies": [1.5e-15, 1.6e-15]}, "kT = 5 eV": {"value": 1.1e-14, "with_the_methods'_highest_and_lowest_ionisation_energies": [1.1e-14, 1.1e-14]}, "kT = 10 eV": {"value": 5.9e-14, "with_the_methods'_highest_and_lowest_ionisation_energies": [5.9e-14, 6.1e-14]}}, "on_G₀W₀'s_levels": {"G₀W₀_levels_[binding_eV,kinetic_eV,electrons,make-up]": [[11.1, 25.6, 2, "80% I 5p, 20% O 2p"], [11.5, 17.3, 2, "91% I 5p"], [12.5, 47.4, 2, "62% O 2p, 32% I 5p"], [12.9, 59.8, 2, "97% O 2p"], [13.0, 52.6, 2, "78% O 2p"], [15.2, 39.2, 2, "57% O 2p, 37% P 3p"], [15.3, 61.2, 2, "79% O 2p"], [15.7, 40.8, 2, "53% O 2p, 21% P 3p"], [18.2, 43.1, 2, "35% O 2p, 20% O 2s"], [23.4, 13.1, 2, "77% I 5s"], [31.0, 75.4, 2, "71% O 2s, 24% P 3p"], [32.5, 61.5, 2, "64% O 2s, 24% P 3s"], [523.7, 793.8, 4, "100% O 1s", "DFT's"]], "BEB_cross_section_Å²": {"12 eV": 0.177, "15 eV": 1.28, "20 eV": 3.59, "30 eV": 6.84, "50 eV": 9.53, "70 eV": 10.1, "100 eV": 9.93, "200 eV": 7.96, "500 eV": 4.71, "1000 eV": 2.86}, "its_peak": {"eV": 76, "Å²": 10.2}, "BEB_rate_coefficient_for_Maxwellian_electrons_m³_per_s": {"kT = 2 eV": 1.8e-16, "kT = 3 eV": 1.7e-15, "kT = 5 eV": 1.2e-14, "kT = 10 eV": 6.8e-14}, "agreement": "Its first level, at 11.06 eV, is within 1% of ωB97M-V's vertical ionisation energy without its spin–orbit shift. Its peak is 12% above that on Hartree–Fock's levels, and its rate at kT = 3 eV is 17% above theirs."}, "in_ωB97M-V": {"dipole_moment_D": 3.13, "mean_polarisability_Å³": 9.02}, "atoms_in_ωB97X-D3(BJ)_Å": "P 0.000 0.000 0.000; O -0.319 -1.369 -0.359; O -0.434 1.294 -0.493; I 1.545 0.155 1.757", "run_times": ["ωB97X-D3(BJ) relaxations of a neutral species, with its vibrations, and its single points in four functionals and with spin–orbit coupling, and its ions at that structure, its Hartree–Fock orbitals and its dipole in small fields, in PySCF (4 atoms): 240 s on 4 vCPUs (AMD EPYC).", "ωB97X-D3(BJ) single points of a neutral and its cation, with the neutral's Hartree–Fock orbitals and G0W0 levels, in PySCF (4 atoms): 43 s on 4 vCPUs (AMD EPYC)."]}